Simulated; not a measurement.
{"formula": "SrMgIn3", "space_group": "I-4m2", "property": "phonon spectrum", "method": {"name": "harmonic phonons by finite displacements in r²SCAN", "program": "The DFT code for the forces and phonopy 4.13 for the interpolation, with our own scripts for the force constants and sums", "known_error": "In our tests on crystals that r²SCAN makes metals without moments, the entropy at 298 K was typically 2% from the measured one and at worst 13% too low (13 crystals), the highest optical frequency at Γ, without any longitudinal shift, typically 4% and at worst 14% (14), and the zone's boundary wasn't tested."}, "notes": ["The force constants are from frozen waves at 10 distinct wavevectors, on a superlattice that is at least 13 Å across.", "The electrons are smeared by 0.15 eV, which weakens any anomaly that comes from the Fermi surface.", "The sums over the modes are given whether or not the crystal survives to each temperature, and leave out anharmonicity, thermal expansion and the electrons' part.", "The k-points can move a metal's low modes far: in our tests a denser mesh raised one by half in one metal, and made a large imaginary one real in another.", "An instability that the Fermi surface causes between the calculated wavevectors could be missed, as could a weak one to a uniform strain.", "The Debye temperature is that of a Debye spectrum with the same mean frequency, and can lie far from the usual one, which rests on the sound waves.", "The dispersion's lines are in the reciprocal axes of the conventional cell, and run from Γ up to the wave that doubles the primitive cell. A point with * is interpolated, which is least sure for the lowest branches, and can make a real mode imaginary.", "Wavevectors q are in the reciprocal axes of the conventional cell."], "caution": "The crystal's structure or ground state is in some doubt; see the notes after the results.", "values": {"has_imaginary_modes": false, "highest_frequency_cm-1": 215, "optical_frequencies_at_gamma_cm-1": [52, 52, 77, 94, 94, 118, 133, 133, 168, 200, 203, 203], "frequencies_at_zone_boundary_cm-1": {"q = (0, 0, 1)": [43, 43, 45, 45, 73, 90, 91, 91, 106, 131, 131, 148, 203, 203, 207], "q = (1/2, 1/2, 0)": [44, 60, 64, 72, 77, 94, 96, 101, 108, 123, 137, 146, 204, 209, 215], "q = (1/2, 0, 1/2)": [49, 49, 52, 64, 79, 83, 87, 95, 112, 130, 134, 158, 202, 205, 214]}, "dispersion_cm-1": {"(ζ, 0, 0)": {"ζ = 0": [0, 0, 0, 52, 52, 77, 94, 94, 118, 133, 133, 168, 200, 203, 203], "ζ = 1/4*": [33, 38, 48, 56, 64, 73, 91, 91, 113, 131, 133, 165, 202, 203, 207], "ζ = 1/2": [49, 52, 53, 70, 72, 83, 87, 94, 113, 129, 134, 157, 202, 204, 214], "ζ = 3/4*": [45, 46, 48, 60, 82, 85, 89, 97, 101, 132, 133, 148, 202, 203, 209], "ζ = 1": [43, 43, 45, 45, 73, 90, 91, 91, 106, 131, 131, 148, 203, 203, 207]}, "(ζ, ζ, 0)": {"ζ = 0": [0, 0, 0, 52, 52, 77, 94, 94, 118, 133, 133, 168, 200, 203, 203], "ζ = 1/8*": [22, 28, 44, 53, 55, 74, 91, 94, 115, 130, 134, 167, 202, 203, 204], "ζ = 1/4": [37, 49, 57, 68, 71, 73, 92, 94, 110, 124, 136, 160, 203, 206, 206], "ζ = 3/8*": [43, 59, 62, 70, 77, 85, 94, 104, 108, 120, 137, 150, 204, 208, 212], "ζ = 1/2": [44, 60, 64, 72, 77, 94, 96, 101, 108, 123, 137, 146, 204, 209, 215]}, "(0, 0, ζ)": {"ζ = 0": [0, 0, 0, 52, 52, 77, 94, 94, 118, 133, 133, 168, 200, 203, 203], "ζ = 1/4*": [15, 15, 26, 51, 51, 79, 93, 93, 117, 132, 132, 165, 202, 203, 203], "ζ = 1/2": [28, 28, 49, 51, 51, 83, 92, 92, 115, 132, 132, 158, 203, 203, 205], "ζ = 3/4*": [37, 37, 48, 48, 67, 86, 91, 91, 110, 131, 131, 151, 203, 203, 207], "ζ = 1": [43, 43, 45, 45, 73, 90, 91, 91, 106, 131, 131, 148, 203, 203, 207]}}, "density_of_states": {"bin_width_cm-1": 20, "percent_of_modes": [0, 2, 18, 15, 17, 8, 13, 6, 1, 0, 20]}, "mean_frequency_cm-1": 113, "mean_frequency_by_element_cm-1": {"Sr": 84, "Mg": 189, "In": 98}, "debye_temperature_of_the_mean_frequency_K": 217, "widest_gap_cm-1": 32, "branch_groups": [{"branches": 11, "range_cm-1": [0, 137], "kinetic_energy_percent": {"In": 70, "Sr": 27}}, {"branches": 1, "range_cm-1": [145, 168], "kinetic_energy_percent": {"In": 77, "Mg": 20}}, {"branches": 3, "range_cm-1": [200, 215], "kinetic_energy_percent": {"Mg": 83, "In": 17}}], "zero_point_energy_meV_per_atom": 21.0, "vibrational_free_energy_meV_per_atom": {"50 K": 20, "100 K": 13, "200 K": -15, "298 K": -55, "600 K": -222, "1000 K": -502}, "vibrational_entropy_J_per_K_mol_atoms": {"50 K": 7.7, "100 K": 19.0, "200 K": 34.1, "298 K": 43.6, "600 K": 60.8, "1000 K": 73.4}, "isochoric_heat_capacity_J_per_K_mol_atoms": {"50 K": 12.4, "100 K": 19.7, "200 K": 23.4, "298 K": 24.2, "600 K": 24.8, "1000 K": 24.9}, "isochoric_specific_heat_at_298_K_J_per_g_K": 0.265, "mean_on_site_force_constant_N_per_m": {"Sr": 38, "Mg": 54, "In": 78}, "rms_displacement_along_one_axis_at_298_K_Å": {"Sr": 0.125, "Mg": 0.126, "In": 0.116}, "rms_displacement_along_one_axis_at_0_K_Å": {"Sr": 0.05, "Mg": 0.065, "In": 0.044}, "rms_displacement_by_axis_at_298_K_Å": {"Sr": {"c": 0.14, "perpendicular to c": 0.116}, "Mg": {"c": 0.122, "perpendicular to c": 0.128}, "In": {"c": 0.104, "perpendicular to c": 0.121}}}, "structure": {"cell": {"a": 4.697, "c": 12.68}, "sites": [["Sr", "2a", 0, 0, 0], ["Mg", "2c", 0, 0.5, 0.25], ["In", "2d", 0, 0.5, 0.75], ["In", "4e", 0, 0, 0.389]], "relaxed_in": "r²SCAN", "starting_structure": "a calculated one from the Materials Project"}, "ground_state": {"method": "r²SCAN", "program": "dft", "energy_above_hull_meV_per_atom": 0, "magnetic_order": "none"}, "notes_on_the_results": {"notes": ["The zone's boundary is listed only where a wave doubles the cell. The softest mode there has 92% of its kinetic energy on In, and moves the atoms mostly perpendicular to c. In moves furthest.", "The remaining notes are on the crystal's structure and ground state.", "Learned potentials relaxed some other structures of this formula and put them higher, and DFT didn't calculate them, so one may still be lower."]}, "run_times": {"this_property": ["r²SCAN single point (5 atoms, 1,024 k-points): 24 s on 4 vCPUs (AMD EPYC).", "r²SCAN single point, 53 runs: from 18 s (5 atoms, 1,024 k-points) to 2.2 min (20 atoms, 256 k-points) on 16 vCPUs (AMD EPYC), summing to 58 min.", "phonopy, phonon spectrum and thermal properties from given force constants (5 atoms): 2 s on 4 vCPUs (AMD EPYC).", "phonopy, phonon density of states from given force constants (5 atoms): 1 s on 4 vCPUs (AMD EPYC).", "phonopy, phonon dispersion from given force constants (5 atoms): 1 s on 4 vCPUs (AMD EPYC).", "Together these used 15 vCPU-hours."]}}